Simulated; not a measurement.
{"formula": "GaCr2V2Se8", "space_group": "Imm2", "property": "orbital make-up of the electronic states", "method": {"name": "r²SCAN, with Löwdin's projections of the states", "program": "our DFT code", "known_error": "In our tests on 61 crystals, our DFT code and VASP agreed within 0.05 eV on a centre and 1 point on a share nine times in ten, but another choice of orbitals often changes a share by 10 to 60% of itself, and typically moves a centre by 0.1 eV, or by 0.3 for an early metal's d and 0.7 for a metal's p."}, "notes": ["Our DFT code projects the states on free atoms' orbitals, made orthogonal by Löwdin's method, and our own script averages over energy, so counts and shares are approximate.", "A shell's centre is the mean energy of the middle 80% of its filled states, over all its element's atoms, and its marks are the means around their 10% and 90% points. Its count includes its share of the bonds, so a formally empty shell has one too.", "Energies are from the Fermi level, and states are counted down to −17 eV. A shell may have gaps between its marks, so its centre is a mean and needn't be a level. Weight in a distant band can pull a mark far out, and the centre too.", "Densities of states are of both spins, and are converged to about 5%, except beside narrow peaks and in dips. Those at the Fermi level are averaged over about 0.1 eV, so beside a steep edge they take in its tail.", "The rest of the states lies in shells that aren't named, such as most elements' outer s, or in no orbital, as between the atoms. Most metals' empty p shells aren't projected on, so their neighbours' counts and shares take in part of that weight.", "These states are calculated without spin–orbit coupling, which would split Se 4p.", "The remaining notes are on the crystal's structure and ground state.", "r²SCAN can give a metal moments that are too large, or that the real one lacks, and can choose the wrong order."], "caution": "The crystal's structure or ground state is in some doubt; see the notes after the results.", "structure": {"cell": {"a": 7.312, "b": 7.364, "c": 10.353}, "sites": [["Ga", "2a", 0, 0, 0], ["Cr", "4d", 0, 0.2342, 0.3755], ["V", "4c", 0.2161, 0, 0.6052], ["Se", "4c", 0.2426, 0, 0.3696], ["Se", "4c", 0.2663, 0, 0.861], ["Se", "4d", 0, 0.2511, 0.6186], ["Se", "4d", 0, 0.275, 0.1296]], "relaxed_in": "r²SCAN", "starting_structure": "a calculated one from the Materials Project"}, "values": {"filled_shells": {"Ga 4s": {"electrons_per_atom": 1.1, "centre_eV": -7.91, "lower_mark_eV": -14.0, "upper_mark_eV": -4.1}, "Ga 4p": {"electrons_per_atom": 1.7, "centre_eV": null, "lower_mark_eV": null, "upper_mark_eV": -1.9}, "Cr 3d": {"electrons_per_atom": 4.8, "centre_eV": -2.41, "lower_mark_eV": -4.9, "upper_mark_eV": -1.1}, "V 3d": {"electrons_per_atom": 3.7, "centre_eV": -1.94, "lower_mark_eV": -4.9, "upper_mark_eV": -0.3}, "Se 4p": {"electrons_per_atom": 4.5, "centre_eV": -3.13, "lower_mark_eV": -5.2, "upper_mark_eV": -1.4}}, "states_at_the_fermi_level_per_eV_per_atom": 0.12, "mean_states_per_eV_per_atom_in_ranges_from_the_fermi_level": {"−1.5 to 0 eV": 0.49, "−0.3 to 0 eV": 0.34, "0 to 0.3 eV": 0.2, "0 to 1.5 eV": 0.32}, "shares_at_the_fermi_level_percent": {"V 3d": 63, "Se 4p": 23, "Cr 3d": 10, "Ga 4p": 1, "Ga 4s": 1, "the rest": 4}, "states_at_the_fermi_level_per_eV_per_atom_of_its_element": {"Ga 4s": 0.01, "Ga 4p": 0.014, "Cr 3d": 0.073, "V 3d": 0.47, "Se 4p": 0.043}}, "ground_state": {"method": "r²SCAN", "program": "our DFT code", "energy_above_hull_meV_per_atom": 9, "magnetic_order": "ferromagnetic"}, "notes_on_the_results": {"notes": ["Part of Ga 4p lies far down, among the s bands, which pull its lower mark down to −13.6 eV, and can pull its centre too, which comes out at −6.53 eV, so neither is given as a value.", "Within 1.5 eV of the Fermi level the density of states, per eV and atom and averaged over about 0.1 eV, is highest (0.86) at the lower end of that range. Within 1.5 eV of the Fermi level it is lowest (0.12) at the Fermi level.", "The remaining notes are on the crystal's structure and ground state.", "The ground state's bands, in r²SCAN, touch or overlap only slightly, and that functional can close a real gap."]}, "run_times": {"this_property": ["Our DFT code, r²SCAN single point with density of states (13 atoms, 6×6×6 k-mesh, 11×11×11 k-mesh for the density of states, spin-polarised): 2.6 min on 16 vCPUs (AMD EPYC)."]}}